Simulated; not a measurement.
{"what": "Modifying a surface, as before an etch: O replaced by 2 Cl, on bare monoclinic HfO₂(-111)", "coverage": "1 exchange in the cell, which is 0.8 per nm², or 1/3 for each (1×1) cell of the unreconstructed face", "series": "The coverage changes, through 1, 2, 4, 7 and 9 in the cell.", "method": "Plane-wave PAW DFT in our DFT code, with a smooth cutoff centred on 570 eV, a Γ-centred 2×2 mesh, a dipole correction, and Gaussian smearing of 0.02 eV, extrapolated to zero. Slabs and gases were relaxed in r²SCAN+rVV10. RPBE, rev-vdW-DF2 and HSE06 are single points on the r²SCAN+rVV10 structures and lattice, and of those only rev-vdW-DF2 has dispersion. The cell keeps the untreated lattice, so a modified layer can be strained. Energies have no zero-point, thermal or spin–orbit terms, and none is a barrier. Each slab's energy had a search for lower electronic states, spin-polarised ones included (a lighter one in HSE06). Each gas is the lowest of a few shapes, in each functional's own lowest spin, which needn't be the measured ground state.", "starting_surface": "Hf₃₆O₇₂, over 131.0 Å². The slab was cut from the bulk crystal, with 3 trilayers, of which the lowest is held. Its back is bare and relaxed.", "search": "Basin hopping with short anneals, on the learned potentials PET-MAD-XS and PET-MAD-S (1.6), which have no spin, tried 5,985 structures, with the added atoms on the surface, in its bonds and beneath it. The lowest structures on like materials and with other added elements were also tried here, first on a learned potential. The surface's own atoms could move, but none was added or lost beyond the exchange, which fixes only the net composition. A structure didn't count if a molecule had come off, if two like added atoms had bonded, if one lay among the held atoms, or if it stood over 6 Å above the starting top. DFT calculated 11 of them and relaxed 4, with PET-MAD-S choosing the optimiser's steps. The lowest in this cell needn't be the real surface's form, nor one that it can reach.", "known_errors": "This surface's values haven't been checked against measurements. On elemental metals, r²SCAN+rVV10 overbound 14 measured adatoms by a mean 12% of their bonds (0.41 eV), and RPBE erred by 5%. Against nine measured enthalpies of reactions among main-group gases, the bare electronic energies were off by a mean 2% (0.16 eV) in r²SCAN+rVV10, 8% in RPBE, 5% in rev-vdW-DF2 and 2% in HSE06. Against four of tungsten's fluorides, which also lack spin–orbit coupling, r²SCAN+rVV10 overbound by a mean 7% (0.9 eV). Removal energies haven't been checked against measurements, and aren't etch rates. They can jump by several eV between coverages, with how well the hole heals. Of about 1,600 whose remaining atoms another calculation also reached, a fifth were over 10% lower with the rest in its lowest known form. RPBE's removal energies can be far below the others'. In one test each on Si, TiN and HfO₂, relaxing the slabs in RPBE at its own volume raised them by 1, 5 and 19% (up to 0.65 eV), which closed under a fifth of that difference. A second search, twice as hard and from another seed, ended over 0.05 eV a cell above or below the first in 3 of 78 plain overlayers, and in 33 of 76 rebuilt layers. Those 33 differed by a median 3% of the mean reaction energy (0.04 eV), and four by over 10%. On the same structures and one k-point, VASP differed from our DFT code by a mean 0.7% in both 173 reaction energies (0.01 eV) and 100 removal energies (0.03 eV).", "lowest_structure_in_r²SCAN+rVV10": "The added atoms lie on the surface, and break none of its back bonds.", "reaction_energies_eV (negative is downhill)": [{"reaction": "O(surface) + 2 HCl(g) → 2 Cl(surface) + H₂O(g)", "mean_from_the_starting_surface": {"r²SCAN+rVV10": -2.42, "RPBE": -1.34, "rev-vdW-DF2": -2.08, "HSE06": -2.03}, "methods_on_its_sign": "they agree"}, {"reaction": "O(surface) + Cl₂(g) → 2 Cl(surface) + 1/2 O₂(g)", "mean_from_the_starting_surface": {"r²SCAN+rVV10": -1.86, "RPBE": -0.79, "rev-vdW-DF2": -1.38, "HSE06": -1.37}, "methods_on_its_sign": "they agree"}], "the_modified_layer": {"about": "All in r²SCAN+rVV10, as means over each group. For the surface's own atoms, two numbers are the values before and after the modification. Bonds are judged by distance. A back bond joins two of the starting surface's atoms, other than H and terminal groups, and counts as broken once it's 25% longer or another atom has gone into it. ICOHP (more negative for a stronger covalent bond, and not a bond energy) and the bond order ICOBI come from our DFT code's own, still provisional projection, and compare only between bonds of the same elements. Bader's charges are left out where their basins are in doubt. Löwdin's depend on the projection, and show only trends.", "added_atoms": [{"atoms": "2 Cl, bonded to 2 Hf", "height_over_those_Å": 1.93, "Bader_charge_e": -0.71, "Löwdin_charge_e": -0.33, "Cl–Hf": {"length_Å": 2.679, "range_Å": [2.55, 2.95], "ICOHP_eV": -2.91, "ICOBI": 0.44}}], "lowest_and_highest_added_atom_over_the_starting_top_Å": [0.66, 0.85], "mean_distance_to_the_nearest_like_added_atom_Å": {"Cl": 4.22}, "the_surface's_atoms": [{"atoms": "2 Hf, bonded to 1 Cl of the added atoms", "rise_Å": -0.02, "Bader_charge_e": [2.69, 2.69], "change_of_Löwdin_charge_e": -0.05, "back_bonds_an_atom": {"before": 6.5, "kept": 6.0, "lost_in_the_exchange": 0.5}, "kept_back_bonds": {"to": "O", "length_Å": [2.153, 2.14], "ICOHP_eV": [-4.36, -4.42], "ICOBI": [0.529, 0.537]}}, {"atoms": "1 Hf, bonded to 2 Cl of the added atoms", "rise_Å": 0.0, "Bader_charge_e": [2.69, 2.7], "change_of_Löwdin_charge_e": -0.06, "back_bonds_an_atom": {"before": 6.0, "kept": 5.0, "lost_in_the_exchange": 1.0}, "kept_back_bonds": {"to": "O", "length_Å": [2.171, 2.12], "ICOHP_eV": [-4.33, -4.74], "ICOBI": [0.541, 0.593]}}], "broken_back_bonds_in_the_cell": 0}, "levels_eV": {"about": "The edges are the highest filled and lowest empty levels on the mesh, from the vacuum over the top face. The whole slab's are often states of its untreated back. They are a thin slab's, which may be surface states, and aren't the bulk's ionisation energy or electron affinity.", "edges": {"r²SCAN+rVV10": {"before": {"whole_slab": [-6.84, -2.36]}, "after": {"whole_slab": [-7.18, -2.71]}}, "HSE06": {"before": {"whole_slab": [-7.53, -1.91]}, "after": {"whole_slab": [-7.83, -2.27]}}}, "rise_of_the_vacuum_level_over_the_held_atoms'_potential": {"r²SCAN+rVV10": 0.33, "RPBE": 0.35, "rev-vdW-DF2": 0.31, "HSE06": 0.34}}, "other_structures": {"others_that_r²SCAN+rVV10_relaxed_to_within_0.01_to_0.2_eV_a_cell": 2, "some_with_other_sites_or_bonds (which needn't be the next lowest)": [{"r²SCAN+rVV10_energy_above_this_one_eV_a_cell": 0.07, "added_atoms": "1 Cl bonded to 1 Hf; 1 Cl bonded to 2 Hf. Broken bonds of the surface's own: 0."}, {"r²SCAN+rVV10_energy_above_this_one_eV_a_cell": 0.7, "added_atoms": "2 Cl bonded to 2 Hf. Broken bonds of the surface's own: 1. New ones: 2."}]}, "structure": {"about": "Relaxed in r²SCAN+rVV10, in Cartesian Å, and without its 63 deepest atoms.", "cell": [[11.87, 0.0, 0.0], [-4.945, 11.033, 0.0], [0.0, 0.0, 28.0]], "added": ["Cl -3.05 10.60 11.62", "Cl 1.12 9.97 11.44"], "others": ["O 6.62 6.29 10.77", "O 0.29 2.56 10.77", "O -2.31 5.36 10.31", "O 3.94 9.03 10.28", "O 3.30 1.77 10.25", "O 3.89 5.31 10.20", "O 9.48 1.60 10.19", "O -1.52 8.87 10.00", "O 6.37 8.89 9.88", "Hf 5.12 7.17 9.88", "O 0.14 5.16 9.88", "Hf -0.70 10.89 9.88", "Hf -1.19 3.50 9.86", "O 5.69 1.44 9.81", "O 6.51 3.79 9.65", "O 0.94 7.50 9.63", "Hf -1.10 6.90 9.59", "Hf 4.49 3.26 9.58", "Hf 5.14 10.61 9.57", "Hf -3.58 9.39 9.44", "Hf 1.38 1.80 9.35", "Hf 7.71 5.47 9.34", "Hf 7.60 2.00 9.32", "Hf 2.02 5.68 9.32", "O 0.14 0.17 9.23", "Hf 2.20 9.05 9.19", "O -3.20 7.38 8.86", "O 3.08 11.03 8.82", "O 2.43 3.70 8.81", "O -2.34 10.94 8.62", "O 8.83 3.57 8.61", "O 3.25 7.27 8.58", "O 0.44 10.07 8.40", "O 6.02 6.42 8.28", "O -0.22 2.84 8.26", "O -1.09 6.56 7.64", "O 4.53 2.92 7.62", "O 5.11 10.17 7.61", "O -3.98 9.28 7.28", "O 1.62 5.61 7.27", "O 7.23 1.93 7.27", "O 2.42 9.19 7.05", "O 8.03 5.52 7.05", "O 1.77 1.84 7.03"]}, "run_times": ["r²SCAN+rVV10 relaxation of the starting surface in our DFT code, with other functionals' single points (108 atoms): 774 s on 16 vCPUs (AMD EPYC).", "r²SCAN+rVV10 relaxations of a gas in our DFT code, with other functionals' single points, 4 runs (2 to 3 atoms): 93 to 800 s each on 8 vCPUs (AMD EPYC).", "relaxations with the treatment undone, on the learned potential PET-MAD-S (1.6): 139 s on 16 vCPUs (AMD EPYC 9755).", "HSE06 single points in our DFT code, from r²SCAN+rVV10's states, 2 runs (108 to 109 atoms): 61 to 64 s each on one H200.", "basin hopping on the learned potentials PET-MAD-XS and PET-MAD-S (1.6), 2 runs (109 atoms): 1,316 to 1,321 s each on 16 vCPUs (AMD EPYC).", "r²SCAN+rVV10 relaxations of a coverage's candidates in our DFT code, with other functionals' single points (109 atoms): 2,999 s on 16 vCPUs (AMD EPYC).", "relaxations with a learned potential, and not DFT, 2 runs (109 atoms): 1 s each on one shared H100.", "a look for atoms to remove, on the learned potential PET-MAD-S (1.6): 1 s on 16 vCPUs (AMD EPYC)."]}